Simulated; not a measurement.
{"material": "A free film of β (C2/m) Ga2O3 with (100) faces, 6 layers of cations thick, at +2% biaxial strain, bare", "series": ["A free film of β (C2/m) Ga2O3 with (100) faces, 6 layers of cations thick, bare. What changes is the strain."], "method": "Plane-wave PAW DFT in VASP 6.6.1, with static nuclei and a 600 eV cutoff, on a neutral periodic film of Ga12O18 with 14 Å of vacuum and a dipole correction. It was cut from the crystal's r²SCAN+rVV10 structure (indexed on a cell of 12.246, 3.042 and 5.813 Å at 90.0°, 103.8° and 90.0°), with a face of 3.103 × 5.929 Å at 90.0°. Energies are on a 3×3 k-mesh that is shifted off Γ. Levels are on a 6×4 one with Γ, which can miss a band's edge, and so are HSE06's energies, as differences from r²SCAN+rVV10's. One-shot HSE06 is HSE06's energy and levels on r²SCAN+rVV10's orbitals, without self-consistency. There is no vibrational energy, substrate or electrode. The learned potential PET-MAD, with an electrostatic term of ours, relaxed 288 arrangements of a face on 2 cuts between the layers of cations, with the inside held, and then 10 whole films. It also relaxed 1 start made from the forms that like films take at another thickness or strain, in a smaller cell or in a like compound. With steps from PET-MAD, r²SCAN+rVV10 relaxed 1 structure. No larger cell was searched, and no other phase unless this film or a like one fell into it. Every atom was free, with no symmetry. The other functionals' values are single points on that structure and on its crystal's. By our own marks, a film keeps its phase if at most a twentieth of its middle layers' bonds break, as few are new, and as vectors they lie within 0.35 Å of the crystal's on average. A bond that moves by over 1.2 Å counts as broken.", "known_errors": ["r²SCAN+rVV10's bare surface energies, as means over Wulff shapes, against 17 measured on oxides, nearly all by calorimetry on powders: 28% off on average (our mark is 25%), and 7 are too large in size; the changes between them are 79% off (mark 50%), and 37 of 49 go the right way. This missed our marks. The measurements disagree too: monoclinic ZrO2 has 3.45 J/m² by its heat of solution (Radha et al., 2009), and 1.93 by that of adsorbing water (Drazin and Castro, 2015).", "r²SCAN+rVV10's shifts of the outer atoms, against 18 from diffraction on TiO2, Al2O3, MgO and ZnO: 64% off on average (our mark is 40%), and 12 are too large in size; 16 of 18 have the right sign. This missed our marks.", "The crystals' ionisation energies in HSE06, one-shot or self-consistent, against 9 from photoemission on oxides and GaN: 7% off on average (our mark is 10%), and 3 are too large in size; the changes between them are 71% off (mark 50%), and 24 of 27 go the right way. This missed our marks.", "A search with twice the effort, from another seed, found a lower form, by over 0.02 J/m², in 0 of 40 bare films that keep their phase. The largest gain was 0.00 J/m², or 0% of their mean surface energy.", "The records give the forms so found, but a film with no such start may have missed as much.", "In PBEsol, Quantum ESPRESSO's energies for each area differ from VASP's by 1.1% on average, in 82 of our bare films.", "On average over the 11 of our bare Ga2O3 films that had both, one-shot HSE06 differs from self-consistent HSE06 by 0.3% in the energy for each area, +0.09 eV (+1.2%) in the ionisation energy and +0.02 eV (+0.5%) in the gap."], "thickness_at_the_crystal's_density_nm": 1.74, "r²SCAN+rVV10_phase": "Of the 28 bonds that its middle has as cut, it has broken 0, and it has made 0 new. As vectors they lie 0.03 Å from the crystal's. The coordination there is 4.9. So it keeps its phase.", "energies": {"about": "The film's energy over that of its crystal under the same strain, for the area of its two faces, so it's their mean.", "surface_energy_J_per_m2": {"r²SCAN+rVV10": 0.968, "r²SCAN": 0.757, "PBEsol": 0.673, "LDA": 0.861, "one-shot HSE06": 0.629, "spread_as_percent_of_the_main_value": 35}, "the_compound's_usual_phase": "β (C2/m)", "the_film's_energy_over_that_phase's_crystal_meV_per_cation": {"r²SCAN+rVV10": 202.3, "r²SCAN": 158.4, "PBEsol": 142.4, "LDA": 193.3, "one-shot HSE06": 137.0}, "its_own_crystal's_part_of_that_meV_per_cation": {"r²SCAN+rVV10": 17.1, "r²SCAN": 13.6, "PBEsol": 13.6, "LDA": 28.5, "one-shot HSE06": 16.7}}, "r²SCAN+rVV10_stress": {"about": "The film's stress beyond its crystal's, as the mean of its two faces. It's positive where a face would shrink, and x is along the cell's first axis.", "surface_stress_N_per_m": {"xx": 3.62, "yy": 2.24, "xy": 0.0}, "the_crystal's_own_GPa": {"xx": 5.25, "yy": 4.3, "xy": 0.0}}, "levels_eV": {"the_top's_vacuum_over_the_bottom's": {"r²SCAN+rVV10": 0.0, "r²SCAN": 0.0, "PBEsol": 0.0, "LDA": 0.0}, "about_the_edges": "Against the vacuum beside each face. The film's own edges are its last filled and first empty levels, wherever in the film they lie. The crystal's edges are those of the bulk, placed by the mean potential at the middle layers' cations, so they leave out surface states and confinement.", "the_film's_own_edges": {"r²SCAN+rVV10": {"top": {"ionisation_energy": 7.29, "electron_affinity": 4.55}, "bottom": {"ionisation_energy": 7.29, "electron_affinity": 4.54}, "gap": 2.75}, "one-shot HSE06": {"top": {"ionisation_energy": 8.12, "electron_affinity": 4.24}, "bottom": {"ionisation_energy": 8.11, "electron_affinity": 4.24}, "gap": 3.88}}, "the_crystal's_edges": {"r²SCAN+rVV10": {"top": {"ionisation_energy": 7.25, "electron_affinity": 4.44}, "bottom": {"ionisation_energy": 7.25, "electron_affinity": 4.44}, "gap": 2.81}, "one-shot HSE06": {"top": {"ionisation_energy": 8.09, "electron_affinity": 4.12}, "bottom": {"ionisation_energy": 8.09, "electron_affinity": 4.12}, "gap": 3.97}}}, "r²SCAN+rVV10_structure": {"about": "Coordinations are Hoppe's effective ones, with their weighted bond lengths. An anion's charge is Bader's, with its hydrogens'. A face's anions are those down to 1.2 Å under its outer layer of cations.", "space_group_within_0.05_A": "P2/m", "its_cut_leaves_two_like_faces": true, "the_crystal": {"coordination": 4.9, "bond_A": 1.939, "bader_charge_e": 1.95, "anions": ["4 O on 3 cations at 1.90 Å, -1.30 e", "2 O on 4 cations at 2.02 Å, -1.30 e"]}, "layers_of_cations_from_the_top": {"coordination": [4.4, 4.9, 4.9, 4.9, 4.9, 4.4], "bond_A": [1.934, 1.939, 1.94, 1.94, 1.939, 1.934], "bader_charge_e": [1.92, 1.96, 1.95, 1.95, 1.96, 1.92]}, "spacings_between_them_A": [2.926, 2.836, 2.925, 2.835, 2.926], "their_changes_from_the_crystal's_percent": [0.0, -1.3, -0.1, -1.3, 0.0], "each_face's_anions_and_any_foreign_ones_inside": {"top": ["2 O on 3 cations at 1.97 Å, -1.27 e"], "bottom": ["2 O on 3 cations at 1.97 Å, -1.27 e"]}, "cell_A": [[3.103, 0.0, 0.0], [0.0, 5.929, 0.0], [0.0, 0.0, 29.5]], "fractional_positions": {"O": "0.4992 0.6624 0.7631; 0.4992 0.2367 0.7627; 0.9990 0.9475 0.7005; 0.9991 0.4526 0.6902; 0.4990 0.1673 0.6298; 0.4990 0.7303 0.6286; 0.9989 0.9280 0.5671; 0.9988 0.4864 0.5659; 0.4986 0.2028 0.5033; 0.4987 0.7114 0.4967; 0.9987 0.4279 0.4341; 0.9985 0.9863 0.4329; 0.4984 0.1837 0.3714; 0.4982 0.7466 0.3702; 0.9981 0.4612 0.3097; 0.9981 0.9661 0.2995; 0.4982 0.6768 0.2373; 0.4982 0.2511 0.2369", "Ga": "0.9992 0.4499 0.7542; 0.4990 0.9490 0.7356; 0.4991 0.4473 0.6565; 0.9990 0.9638 0.6349; 0.4988 0.6940 0.5615; 0.9986 0.2082 0.5376; 0.9987 0.7061 0.4624; 0.4986 0.2204 0.4384; 0.9981 0.9500 0.3651; 0.4980 0.4666 0.3434; 0.4981 0.9645 0.2644; 0.9982 0.4635 0.2458"}}, "run_times": ["a crystal's r²SCAN+rVV10 relaxation in VASP, with steps from PET-MAD, 2 runs (10 atoms): 616 to 932 s each on 16 vCPUs (AMD EPYC).", "a search of the faces with the learned potential PET-MAD, 2 runs (30 atoms): 171 to 215 s each on 16 vCPUs (AMD EPYC).", "a film's r²SCAN+rVV10 relaxation in VASP, with steps from PET-MAD (30 atoms): 723 s on 16 vCPUs (AMD EPYC).", "relaxations with the learned potential PET-MAD (30 atoms): 32 s on 8 vCPUs (AMD EPYC).", "a film's single points in VASP, in r²SCAN+rVV10, r²SCAN, PBEsol and the LDA, with Bader's charges by critic2 (30 atoms): 439 s on 16 vCPUs (AMD EPYC).", "a film's one-shot HSE06 single point in VASP, after one in r²SCAN+rVV10 (30 atoms): 1,394 s on 16 vCPUs (Intel Xeon).", "a crystal's single points in VASP, in r²SCAN+rVV10, r²SCAN, PBEsol and the LDA, with Bader's charges by critic2, 2 runs (10 atoms): 303 to 304 s each on 8 vCPUs (AMD EPYC, Intel Xeon).", "a crystal's one-shot HSE06 single point in VASP, after one in r²SCAN+rVV10, 3 runs (10 atoms): 253 to 464 s each on 16 vCPUs (AMD EPYC).", "a crystal's single points in VASP, in r²SCAN+rVV10, r²SCAN, PBEsol and the LDA, with Bader's charges by critic2 (10 atoms): 281 s on 16 vCPUs (Intel Xeon)."]}